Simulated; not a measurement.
{"formula": "C17H15N2O3P", "space_group": "P-1", "property": "Bader charges", "method": {"name": "r²SCAN+rVV10, with Bader's analysis of the density", "program": "our DFT code", "known_error": "In our tests on over 100 crystals, our DFT code's and VASP's mean charges of an element differed by 0.01 e in the median, and by about 0.3 e at most, in perchlorates, where our DFT code's match a calculation with all the electrons."}, "notes": ["Sites are numbered by element in the order of the structure's list, and are given only where an element's atoms differ by 0.05 e or more.", "A Bader charge is not an oxidation state: in a salt it's usually smaller, and in an alloy it also counts how the atoms share the space.", "Our own script averages the atoms' charges, and gives any maximum of the density on a bond between two like atoms of a non-metal or metalloid to those atoms.", "The remaining notes are on the crystal's structure and ground state.", "In a crystal of molecules, the gap in r²SCAN+rVV10 was typically 35 to 45% narrower than by G₀W₀ in our tests."], "values": {"mean_charges_e": {"C": 0.03, "H": 0.14, "P": 3.39, "O": -1.3, "N": -1.02}, "charges_of_unlike_sites_e": {"C1": -0.71, "C2": -0.05, "C3": 0.41, "C4": -0.04, "C5": 0.01, "C6": -0.05, "C7": -0.04, "C8": -0.04, "C9": -0.72, "C10": -0.03, "C11": -0.05, "C12": 0.01, "C13": -0.04, "C14": -0.03, "C15": -0.04, "C16": 0.41, "C17": 1.53, "H1": 0.14, "H2": 0.1, "H3": 0.09, "H4": 0.07, "H5": 0.09, "H6": 0.06, "H7": 0.44, "H8": 0.07, "H9": 0.05, "H10": 0.07, "H11": 0.07, "H12": 0.11, "H13": 0.09, "H14": 0.07, "H15": 0.52, "O1": -1.15, "O2": -1.53, "O3": -1.23, "N1": -1.16, "N2": -0.89}, "mean_basin_volumes_Å3": {"C": 11.1, "H": 5.8, "P": 4.4, "O": 17.2, "N": 13.2}}, "structure": {"cell": {"a": 8.053, "b": 8.653, "c": 11.001, "alpha": 78.79, "beta": 84.88, "gamma": 74.46}, "sites": [["C", "2i", 0.015, 0.1553, 0.1095], ["C", "2i", 0.0409, 0.69, 0.9621], ["C", "2i", 0.0795, 0.4637, 0.7091], ["C", "2i", 0.1058, 0.9268, 0.8309], ["C", "2i", 0.1182, 0.5861, 0.6224], ["C", "2i", 0.2161, 0.6141, 0.9705], ["C", "2i", 0.2287, 0.9774, 0.3932], ["C", "2i", 0.239, 0.9946, 0.515], ["C", "2i", 0.2668, 0.0945, 0.2957], ["C", "2i", 0.2808, 0.8521, 0.8415], ["C", "2i", 0.2858, 0.1284, 0.5403], ["C", "2i", 0.2992, 0.5622, 0.6228], ["C", "2i", 0.3121, 0.2294, 0.3216], ["C", "2i", 0.3213, 0.2463, 0.4436], ["C", "2i", 0.3357, 0.6947, 0.9088], ["C", "2i", 0.3593, 0.4269, 0.7098], ["C", "2i", 0.4639, 0.658, 0.2564], ["H", "2i", 0.0391, 0.5708, 0.2611], ["H", "2i", 0.0278, 0.68, 0.5644], ["H", "2i", 0.0548, 0.3694, 0.9897], ["H", "2i", 0.0627, 0.0479, 0.7762], ["H", "2i", 0.1939, 0.8723, 0.3734], ["H", "2i", 0.2104, 0.9034, 0.5904], ["H", "2i", 0.2306, 0.8511, 0.0684], ["H", "2i", 0.2586, 0.4918, 0.0236], ["H", "2i", 0.2944, 0.1416, 0.6354], ["H", "2i", 0.3387, 0.3225, 0.2468], ["H", "2i", 0.3758, 0.9152, 0.7974], ["H", "2i", 0.377, 0.6332, 0.5647], ["H", "2i", 0.352, 0.3538, 0.4618], ["H", "2i", 0.4726, 0.6381, 0.9154], ["H", "2i", 0.4554, 0.1941, 0.8994], ["P", "2i", 0.2414, 0.0849, 0.137], ["O", "2i", 0.2248, 0.3653, 0.7635], ["O", "2i", 0.3426, 0.184, 0.0505], ["O", "2i", 0.3408, 0.6112, 0.31], ["N", "2i", 0.2816, 0.8863, 0.1364], ["N", "2i", 0.4477, 0.7941, 0.1665]], "relaxed_in": "r²SCAN+rVV10", "starting_structure": "a measured one from the Crystallography Open Database"}, "ground_state": {"method": "r²SCAN+rVV10", "program": "our DFT code", "energy_above_hull_meV_per_atom": 277, "magnetic_order": "none"}, "run_times": {"this_property": ["Our DFT code, r²SCAN+rVV10 single point with Bader charges (76 atoms, 60 k-points): 57 s on 16 vCPUs (AMD EPYC)."]}}